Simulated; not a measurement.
{"formula": "ZrNI", "space_group": "Pmmn", "property": "orbital make-up of the electronic states", "method": {"name": "r²SCAN+rVV10, with Löwdin's projections of the states", "program": "our DFT code", "known_error": "In our tests on 61 crystals, our DFT code and VASP agreed within 0.05 eV on a centre and 1 point on a share nine times in ten, but another choice of orbitals often changes a share by 10 to 60% of itself, and typically moves a centre by 0.1 eV, or by 0.3 for an early metal's d and 0.7 for a metal's p."}, "notes": ["Our DFT code projects the states on free atoms' orbitals, made orthogonal by Löwdin's method, and our own script averages over energy, so counts and shares are approximate.", "A shell's centre is the mean energy of the middle 80% of its filled states, over all its element's atoms, and its marks are the means around their 10% and 90% points. Its count includes its share of the bonds, so a formally empty shell has one too.", "What a shell has below the lowest energy that is counted, as in the 2s bands of N, O and F, is left out, so its count can be short.", "Energies are from the valence-band top, and states are counted down to −12 eV. A shell may have gaps between its marks, so its centre is a mean and needn't be a level. Weight in a distant band can pull a mark far out, and the centre too.", "The shares of the highest filled and the lowest empty state are means over any states that are degenerate with them. Those within 0.3 eV can differ, since a flatter band nearby can outweigh that state.", "The rest of the states lies in shells that aren't named, such as most elements' outer s, or in no orbital, as between the atoms. Most metals' empty p shells aren't projected on, so their neighbours' counts and shares take in part of that weight.", "These states are calculated without spin–orbit coupling, which would split I 5p.", "The remaining notes are on the crystal's structure and ground state.", "The gap in r²SCAN+rVV10 is typically 20 to 30% too narrow, by our tests.", "With spin–orbit coupling a gap in r²SCAN+rVV10 is usually too narrow, so it needn't be nearer the real one than the gap without."], "structure": {"origin_choice": 2, "cell": {"a": 3.746, "b": 4.1, "c": 9.475}, "sites": [["Zr", "2a", 0.25, 0.25, 0.0902], ["N", "2b", 0.25, 0.75, 0.0246], ["I", "2b", 0.25, 0.75, 0.6668]], "relaxed_in": "r²SCAN+rVV10", "starting_structure": "a calculated one from the Materials Project"}, "values": {"filled_shells": {"Zr 4d": {"electrons_per_atom": 2.1, "centre_eV": -3.24, "lower_mark_eV": -4.4, "upper_mark_eV": -1.5}, "N 2p": {"electrons_per_atom": 4.1, "centre_eV": -2.9, "lower_mark_eV": -4.4, "upper_mark_eV": -1.0}, "I 5p": {"electrons_per_atom": 5.3, "centre_eV": -1.88, "lower_mark_eV": -3.5, "upper_mark_eV": -0.6}}, "shares_within_0.3_eV_of_the_valence_band_top_percent": {"I 5p": 85, "N 2p": 10, "Zr 4d": 4, "the rest": 1}, "shares_within_0.3_eV_of_the_conduction_band_bottom_percent": {"Zr 4d": 95, "N 2p": 4, "the rest": 1}, "shares_of_the_highest_filled_state_percent": {"I 5p": 78, "N 2p": 20, "the rest": 2}, "shares_of_the_lowest_empty_state_percent": {"Zr 4d": 99, "the rest": 1}}, "ground_state": {"method": "r²SCAN+rVV10", "program": "our DFT code", "energy_above_hull_meV_per_atom": 0, "magnetic_order": "none"}, "run_times": {"this_property": ["Our DFT code, r²SCAN+rVV10 single point with density of states (6 atoms, 126 k-points, 1,260-point k-mesh for the density of states): 9 s on 16 vCPUs (AMD EPYC)."]}}